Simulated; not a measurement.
{"formula": "BaGa4Se7", "space_group": "Pc", "property": "the band gap as a Kohn–Sham gap plus an explicit derivative discontinuity", "method": {"name": "the GLLB-SC potential, starting from the crystal as relaxed in r²SCAN+rVV10", "program": "GPAW 26.7.0", "run_in": "GLLB-SC", "in_general": "Kuisma and colleagues' potential (2010) models exact exchange, and jumps when an electron is added. It runs self-consistently on the ground state's structure, in any antiferromagnetic order, without spin–orbit coupling. Against measured gaps (Tran and Blaha's list, 2017), at measured cells, ours err by 0.35 eV without bias for 29 common s–p semiconductors. They average 0.8 eV too high for 19 wide-gap insulators, and 0.9 too low for four copper(I) compounds. GPAW gives the levels and the discontinuity, and our own scripts find the band edges. Any check in JDFTx uses pseudopotentials from an atomic solver of our own, since it can't read GPAW's files."}, "structure": {"cell": {"a": 7.648, "b": 6.523, "c": 14.711, "beta": 121.09}, "sites": [["Ba", "2a", 0, 0.1457, 0], ["Ga", "2a", 0.0737, 0.3431, 0.3194], ["Ga", "2a", 0.3287, 0.1359, 0.8219], ["Ga", "2a", 0.558, 0.3351, 0.3059], ["Ga", "2a", 0.5669, 0.4896, 0.0471], ["Se", "2a", 0.2387, 0.3928, 0.5048], ["Se", "2a", 0.2366, 0.481, 0.7373], ["Se", "2a", 0.4673, 0.0097, 0.2231], ["Se", "2a", 0.5622, 0.1339, 0.0082], ["Se", "2a", 0.7492, 0.4696, 0.7429], ["Se", "2a", 0.7826, 0.3514, 0.4929], ["Se", "2a", 0.9968, 0.0041, 0.7672]], "relaxed_in": "r²SCAN+rVV10", "starting_structure": "a measured one from the Crystallography Open Database"}, "values": {"band_gap_in_GLLB-SC_in_eV": 2.81, "excess_of_the_least_direct_gap_over_the_band_gap_in_GLLB-SC_in_eV": 0}, "notes_on_the_results": {"notes": ["Band gap in GLLB-SC, by GPAW, on the structure that r²SCAN+rVV10 gave: 2.81 eV, direct, at Γ.", "The Kohn–Sham levels lie 2.05 eV apart, and the derivative discontinuity raises the empty ones by 0.76 eV.", "Band gap in r²SCAN+rVV10 itself, by our DFT code in the ground state: 2.12 eV, direct, at Γ."]}, "run_times": {"this_calculation": ["GPAW, GLLB-SC ground state and band-edge search (24 atoms, 18 k-points): 16 min on 16 vCPUs (AMD EPYC)."]}}